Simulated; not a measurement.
{"formula": "Rb5Te2I2", "space_group": "Cmce", "property": "Bader charges", "method": {"name": "r²SCAN+rVV10, with Bader's analysis of the density", "program": "our DFT code", "known_error": "In our tests on over 100 crystals, our DFT code's and VASP's mean charges of an element differed by 0.01 e in the median, and by about 0.3 e at most, in perchlorates, where our DFT code's match a calculation with all the electrons."}, "notes": ["A Bader charge is not an oxidation state: in a salt it's usually smaller, and in an alloy it also counts how the atoms share the space.", "Our own script averages the atoms' charges, and gives any maximum of the density on a bond between two like atoms of a non-metal or metalloid to those atoms.", "The values leave out spin–orbit coupling.", "The remaining notes are on the crystal's structure and ground state.", "Where the moments lie on non-metals, the gap in r²SCAN+rVV10 can be far narrower than a hybrid functional's.", "r²SCAN+rVV10 can choose the wrong magnetic order, or give one to a crystal that really has none."], "caution": "The crystal's structure or ground state is in some doubt; see the notes after the results.", "structure": {"cell": {"a": 18.146, "b": 9.437, "c": 9.458}, "sites": [["Rb", "4a", 0, 0, 0], ["Rb", "16g", 0.1327, 0.1652, 0.3363], ["Te", "8f", 0, 0.1291, 0.6294], ["I", "8d", 0.2041, 0, 0]], "relaxed_in": "r²SCAN+rVV10", "starting_structure": "a calculated one from the Alexandria database"}, "values": {"mean_charges_e": {"Rb": 0.79, "Te": -1.14, "I": -0.83}, "mean_basin_volumes_Å3": {"Rb": 30.6, "Te": 58.7, "I": 63.1}}, "ground_state": {"method": "r²SCAN+rVV10", "program": "our DFT code", "energy_above_hull_meV_per_atom": 31, "magnetic_order": "ferromagnetic", "kind_of_order_is_decided_in_this_method": false}, "notes_on_the_results": {"notes": ["The remaining notes are on the crystal's structure and ground state.", "The magnetic order is undecided, since the lowest states are too close to rank with confidence."]}, "run_times": {"this_property": ["Our DFT code, r²SCAN+rVV10 single point with Bader charges (18 atoms, 48 k-points, spin-polarised): 2.3 min on 16 vCPUs (Intel Xeon)."]}}